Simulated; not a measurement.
{"formula": "AgCuAl2Te4", "space_group": "I-42m", "property": "point defect", "of": {"defect": "interstitial H"}, "method": {"name": "r²SCAN+rVV10 supercell at one k-point, searched from several starting structures in PBEsol, corrected for its size, and set against HSE06's band edges", "program": "VASP 6.6.1, with our DFT code for the band edges and the permittivity, and pydefect 0.10.1 for the correction", "known_error": "Hydrogen's levels were 0.07 eV from measured ones on average in eight semiconductors; formation energies were 0.5 eV off for Schottky and Frenkel pairs, nearly all in halides, and a like calculation of neutral oxygen vacancies was 0.8 eV off."}, "notes": ["Charges from +1 to −1 were calculated, in a supercell of 48 atoms whose images lie 11.4 Å apart. There, at one mean-value k-point, away from Γ, VASP relaxed eleven defect structures with PBEsol, and then, with r²SCAN+rVV10, the best at each charge that the defect held. A relaxation stops, often at its first step in the second functional, once it is predicted to gain under 4 meV more in the first or 8 meV in the second, and that gain is counted. One that runs out of steps may have up to 50 meV left. The size correction (after Kumagai and Oba) uses a static permittivity of 9.5 to 10.0 by axis.", "H₂ is taken as no richer than at 1000 K and 1 bar, and all else is at 0 K.", "Only its likeliest places were calculated, so a lower one may have been missed. Only the nearest neighbours are listed, so longer bonds may be left out.", "The remaining notes are on the crystal's structure and ground state.", "r²SCAN+rVV10 puts Cu's and Ag's filled d levels too high, so such a compound's gap is typically 0.6 to 1.1 eV too narrow, and can close.", "With spin–orbit coupling a gap in r²SCAN+rVV10 is usually too narrow, so it needn't be nearer the real one than the gap without."], "structure": {"cell": {"a": 6.072, "c": 12.382}, "sites": [["Ag", "2a", 0, 0, 0], ["Cu", "2b", 0, 0, 0.5], ["Al", "4d", 0, 0.5, 0.25], ["Te", "8i", 0.2368, 0.2368, 0.3747]], "relaxed_in": "r²SCAN+rVV10", "starting_structure": "a calculated one from the Alexandria database"}, "values": {"host_band_gap_eV": 1.49, "stable_charges": [1, -1], "transition_levels": [{"charges": "+1/-1", "above_valence_band_eV": 0.43, "below_conduction_band_eV": 1.06}], "formation_energy_with_fermi_level_at_valence_band_top_eV": {"+1": 1.36, "-1": 2.22}, "formation_energy_with_fermi_level_in_mid_gap_eV": 1.48, "growth_for_these_energies": {"favours_the_defect": "most", "chemical_potentials_from_elements_at_0_K_eV": {"H": -0.71}, "in_equilibrium_with": ["H₂ gas at 1000 K and 1 bar"]}}, "ground_state": {"method": "r²SCAN+rVV10", "program": "our DFT code", "energy_above_hull_meV_per_atom": 22, "magnetic_order": "none"}, "notes_on_the_results": {"notes": ["Aligned by the mean electrostatic potential, HSE06's valence-band top lies 0.41 eV below r²SCAN+rVV10's, and its conduction-band bottom 0.06 eV above r²SCAN+rVV10's, whose gap is 1.02 eV with the supercell's settings. These values leave out spin–orbit coupling, which narrows the ground state's gap by 0.17 eV. Unless it is said below, a deep level stays put while those edges move, so its depth changes by that edge's shift.", "The level (+1/−1) takes more than one electron at once (negative U), and there the charge 0 lies 0.36 eV higher by a hydrogen-like estimate.", "At a charge of +1, it has 1 Cu at 1.60 Å. At a charge of −1, it has 2 Al at 1.77 Å."]}, "run_times": {"this_property": ["Our DFT code, r²SCAN single point, 2 runs (8 atoms): 7 s (36 k-points) and 14 s (200 k-points) on 4 vCPUs (AMD EPYC).", "Our DFT code, r²SCAN single point with band energies, 2 runs (8 atoms, 36 k-points): 10 s (bands at 14 k-points) and 15 s (bands at 49 k-points) on 4 vCPUs (AMD EPYC).", "Our DFT code, HSE06 single point with band energies (8 atoms, 75 k-points, bands at 3 k-points): 83 s on 16 vCPUs (AMD EPYC).", "Our DFT code, r²SCAN single point with band energies (8 atoms, 75 k-points, bands at 4 k-points): 8 s on 4 vCPUs (AMD EPYC).", "Our DFT code, r²SCAN DFPT Γ-point phonons, permittivity and Born charges with their ground state (8 atoms, 5×5×5 k-mesh, 9×9×9 k-mesh for the density and further k-points of its own for the field's response): 2.0 min on 16 vCPUs (AMD EPYC).", "pydefect, finite-size charge corrections, 11 runs: 2 to 3 s each on 4 vCPUs (AMD EPYC), summing to 26 s.", "Its runs, timed or not, include those on the perfect crystal, and any on an element, but not those behind its hull of competing phases."]}}